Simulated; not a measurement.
{"formula": "BiInTe2", "space_group": "R3m", "property": "point defect", "of": {"defect": "Sn on Bi's site"}, "method": {"name": "HSE06 supercell at one k-point, with the atoms held where r²SCAN+rVV10 left them after a search in PBEsol, and corrected for its size", "program": "VASP 6.6.1, with our DFT code for the band gap and the permittivities, and pydefect 0.10.1 for the correction", "known_error": "Twenty donors' levels were 0.13 eV from measured ones on average, but the eight deeper than 0.1 eV were 0.3 off and the worst 1.2; those tests had no host whose gap r²SCAN closes."}, "notes": ["Charges from +1 to −1 were calculated, in a supercell of 48 atoms whose images lie 12.3 Å apart. There, at one mean-value k-point, away from Γ, VASP relaxed eight defect structures with PBEsol, and then, with r²SCAN+rVV10, the best at each charge that the defect held. A relaxation stops, often at its first step in the second functional, once it is predicted to gain under 4 meV more in the first or 8 meV in the second, and that gain is counted. One that runs out of steps may have up to 50 meV left. The size correction (after Kumagai and Oba) uses a static permittivity of 74 to 154 by axis, from our DFT code's perturbation theory with r²SCAN. That functional gives this crystal next to no gap, so the permittivity is a rough one, from a coarse k-mesh that avoids the points of high symmetry.", "A shallow level's depth isn't the hybrid's own, since the model takes its mass and permittivity from the study in r²SCAN."], "caution": "Some of these results are doubtful; see the notes after them.", "values": {"host_band_gap_eV": 0.15, "stable_charges": [0, -1], "transition_levels": [{"charges": "0/-1", "above_valence_band_eV": 0.0, "below_conduction_band_eV": 0.15, "kind": "shallow acceptor"}]}, "structure": {"cell": {"a": 4.412, "c": 24.324}, "sites": [["Bi", "3a", 0, 0, 0], ["In", "3a", 0, 0, 0.1724], ["Te", "3a", 0, 0, 0.4075], ["Te", "3a", 0, 0, 0.5879]], "relaxed_in": "r²SCAN+rVV10", "starting_structure": "a calculated one from the Alexandria database"}, "ground_state": {"method": "r²SCAN+rVV10", "program": "our DFT code", "energy_above_hull_meV_per_atom": 90, "magnetic_order": "none"}, "notes_on_the_results": {"notes": ["The perfect crystal gains by a distortion that a defect or a carrier set off in another calculation, so it is probably unstable at 0 K, and these numbers are for the undistorted form.", "VASP then ran HSE06 on two of the defect's structures and on the perfect cell, with the atoms held. Those are the states that were stable in r²SCAN or might become so, and the hybrid hasn't tested any other charge. The valence-band top is the perfect cell's highest level, moved by r²SCAN's step from its k-point to the true top, and the gap of 0.1 eV is HSE06's by our DFT code. Spin–orbit coupling is left out, and may narrow that gap by up to about 1 eV.", "As the Fermi level rises through the gap, the defect's charge goes from 0 to −1. (0/−1) is shallow: no deeper state of its hole was found, and a hydrogen-like model with a calculated band mass of 0.11 free-electron masses binds it by under 0.01 eV. No positive state was found to be stable in the gap.", "Counting from the valence-band top, the study from r²SCAN+rVV10's energies, in the same gap, has (0/−1) shallow, under 0.01 eV from the valence-band top by a hydrogen-like model.", "At a charge of −1, it has 6 Te at 3.13 to 3.27 Å, where Bi had 6 Te at 3.12 to 3.19 Å.", "In HSE06 some of the charge is in a band at a charge of 0, so that state is left out.", "These further numbers aren't settled. A state at a charge of 0 isn't counted, since some of the charge is in a band. If it is counted, then by HSE06's own states, at 0 and −1, (0/−1) lies 0.30 eV inside the valence band. The energy of so spread a hole depends on the cell. At its one k-point, the perfect crystal's highest filled level lies 0.43 eV below the valence-band top, and the hole gains up to 0.08 eV by exchange with itself.", "With so narrow a gap in r²SCAN the bands are far from parabolic, so the band mass is rough, and so is a shallow level's depth. Only the nearest neighbours are listed, so longer bonds may be left out.", "In r²SCAN+rVV10 the crystal's bands meet or nearly do, so its step to the valence-band top is rough.", "The remaining notes are on the crystal's structure and ground state.", "Another structure of this formula, one built by analogy with a form of TlBiTe₂, in space group R-3m, lies 45 meV per atom below the crystal.", "The ground state's bands, in r²SCAN+rVV10, touch or overlap only slightly, and that functional can close a real gap."]}, "run_times": {"this_property": ["Our DFT code, r²SCAN single point, 2 runs (4 atoms): 5 s (75 k-points) and 28 s (1,728 k-points) on 4 vCPUs (AMD EPYC).", "Our DFT code, r²SCAN single point with band energies, 3 runs (4 atoms): from 10 s (392 k-points, bands at 11 k-points) to 20 s (392 k-points, bands at 181 k-points) on 4 vCPUs, summing to 42 s.", "Our DFT code, r²SCAN single point with band energies (4 atoms, 392 k-points, bands at 612 k-points): 17 s on 16 vCPUs (AMD EPYC).", "Our DFT code, HSE06 single point with band energies, 3 runs (4 atoms, 108 k-points): from 23 s (bands at 3 k-points) to 55 s (bands at 6 k-points) on 16 vCPUs (Intel Xeon), summing to 1.9 min.", "Our DFT code, r²SCAN DFPT permittivity and Born charges with their ground state (4 atoms, 64 k-points): 2.5 min on 4 vCPUs (Intel Xeon).", "Our DFT code, r²SCAN DFPT Γ-point phonons with their ground state (4 atoms, 64 k-points): 5.5 min on 4 vCPUs (Intel Xeon).", "pydefect, finite-size charge corrections, 8 runs: 2 to 4 s each on 4 vCPUs (Intel Xeon), summing to 21 s.", "Its runs, timed or not, include those on the perfect crystal, and the semilocal search for the defect's structures."]}}